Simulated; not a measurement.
{"formula": "Na3DyTm2S6", "space_group": "C2/m", "property": "effective masses", "method": {"name": "r²SCAN without spin–orbit coupling or phonons, as the bare bands' conductivity masses, averaged over each edge's carriers at 300 K", "program": "Our DFT code and BoltzTraP2 26.3.1", "known_error": "We have no test with 4f electrons in the core, and in our tests against HSE06 with spin–orbit coupling, r²SCAN's mean masses were 8% off for the electrons of 12 semiconductors and 13% off for the holes of nine, which were mostly too light."}, "notes": ["A carrier's mass is the harmonic mean over directions.", "The distance to the next band is the least at one k-point, among the states within 0.1 eV of the edge.", "Real 4f levels, which are left out, can lie within the gap, and then take the place of a band edge.", "Spin–orbit coupling splits a degenerate valence top, and can make the holes' density-of-states mass lighter.", "Coordinates of k are in the reciprocal axes of the conventional cell.", "The remaining notes are on the crystal's structure and ground state.", "Dy and Tm are calculated as trivalent, with their 4f electrons held in the core, so those moments and levels are left out. Their PAW files are pslibrary's, regenerated with an added f projector that was set by agreement with VASP.", "Tm's empty 4f level may really lie below the conduction band, and narrow the gap.", "The gap in r²SCAN is usually too narrow, unless a real 4f level lies inside it."], "caution": "Some of these results are doubtful; see the notes after them.", "structure": {"cell": {"a": 6.809, "b": 11.794, "c": 6.99, "beta": 108.95}, "sites": [["Na", "2a", 0, 0, 0], ["Na", "4g", 0, 0.3335, 0], ["Dy", "2d", 0, 0.5, 0.5], ["Tm", "4h", 0, 0.1667, 0.5], ["S", "4i", 0.2387, 0, 0.7264], ["S", "8j", 0.2438, 0.3316, 0.7261]], "relaxed_in": "r²SCAN", "starting_structure": "a calculated one from the Alexandria database"}, "values": {"electron_mass_mₑ": 0.54, "electron_masses_by_direction_mₑ": {"along a": 0.48, "along b": 0.48, "normal to the ab plane": 0.73}, "electron_density_of_states_mass_mₑ": 1.4, "effective_density_of_conduction_states_at_300_K_per_cm3": 4.1e+19, "conduction_bottom_at": "zone-boundary point k = (0.5, 0.5, −0.5)", "distance_to_the_next_conduction_band_eV": 0.51, "hole_mass_mₑ": 0.94, "hole_masses_by_direction_mₑ": {"along b": 0.69, "along a": 0.7, "normal to the ab plane": 3.5}, "hole_density_of_states_mass_mₑ": 1.9, "effective_density_of_valence_states_at_300_K_per_cm3": 6.5e+19, "valence_top_at": "Γ", "distance_to_the_next_valence_band_eV": 0.0}, "ground_state": {"method": "r²SCAN", "program": "our DFT code", "energy_above_hull_meV_per_atom": 0, "magnetic_order_without_4f_moments": "none"}, "notes_on_the_results": {"notes": ["Two bands meet at the valence top, to within 5 meV.", "HSE06 puts the conduction bottom at zone-boundary point k = (0, 1, 0), so the electrons' masses may differ from these."]}, "run_times": {"this_property": ["Our DFT code, r²SCAN single point with band energies, 5 runs (12 atoms, 32 k-points): from 8 s (bands at 68 k-points) to 19 s (bands at 320 k-points) on 16 vCPUs (Intel Xeon), summing to 66 s.", "BoltzTraP2, band interpolation and Boltzmann transport (12 atoms, 6 bands, 576 irreducible k-points): 7 s on 4 vCPUs (Intel Xeon).", "Together these used 18 vCPU-minutes."]}}